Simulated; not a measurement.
{"formula": "BaMnSbF", "space_group": "P4/nmm", "property": "surface energy and band edges", "of": {"face": "(1 0 0)", "terminations": ["MnSb (out of BaMnSbF), with BaMnSbF at 2.23 Å beneath it as cut", "BaF (out of BaMnSbF), with BaMnSbF at 2.23 Å beneath it as cut"]}, "method": {"name": "r²SCAN+rVV10 on a slab", "program": "dft"}, "notes": ["The cut shares one plane's atoms unevenly between the two sides, and a face that ends in a whole plane can have very different values.", "The cut breaks 9.2 Ba–Sb (3.64 Å), 4.6 Ba–F (2.65 Å) and 4.6 Mn–Sb (2.75 Å) bonds per nm², besides 4.6 Mn–Mn (3.15 Å) contacts, for the two new faces together.", "The slab's two sides differ, so its energy and stress are their means, and any pair of numbers is in the order of the terminations.", "The slab is bare and stoichiometric. A learned potential (PET-OMat) chose its cut.", "The values leave out spin–orbit coupling.", "The remaining notes are on the crystal's structure and ground state.", "Without a U, the gap in r²SCAN+rVV10 of a compound with moments on an open d shell can be several times too narrow.", "With spin–orbit coupling a gap in r²SCAN+rVV10 is usually too narrow, so it needn't be nearer the real one than the gap without.", "r²SCAN+rVV10 can choose the wrong magnetic order, or give one to a crystal that really has none."], "caution": "Some of these results are doubtful; see the notes after them.", "values": {"mean_surface_energy_J_per_m2": null, "ionisation_energy_eV": null, "electron_affinity_eV": null}, "structure": {"origin_choice": 2, "cell": {"a": 4.459, "c": 9.727}, "sites": [["Ba", "2c", 0.25, 0.25, 0.3535], ["Mn", "2a", 0.75, 0.25, 0], ["Sb", "2c", 0.25, 0.25, 0.8338], ["F", "2b", 0.75, 0.25, 0.5]], "relaxed_in": "r²SCAN+rVV10", "starting_structure": "a calculated one from the Materials Project", "slab": {"atoms": 40, "thickness_A": 22.3, "surface_cell": {"a": 4.46, "b": 9.73, "gamma": 90.0}}}, "ground_state": {"method": "r²SCAN+rVV10", "program": "dft", "energy_above_hull_meV_per_atom": 0, "magnetic_order": "antiferromagnetic"}, "notes_on_the_results": {"notes": ["As cut, the slab has an electric field inside, from a polar cut or from charge that passes between its sides, and it wasn't relaxed. Another termination of this face needn't have one. Such a field tilts a slab's levels, and makes its energy depend on its thickness. So its figures are unreliable, and none is given as a value."], "on_the_method": {"known_error": "None applies, since it gives no value."}}, "run_times": {"this_property": ["The learned potential PET-OMat, first guess at the structure, which DFT may not use (8 atoms): 10 s on 4 vCPUs (AMD EPYC).", "The learned potential PET-OMat, screening and relaxations of candidate slabs, 4 runs (at most 96 atoms): from 35 s (1 face) to 3.5 min (12 faces) on 16 vCPUs, summing to 5.3 min.", "r²SCAN+rVV10 single point, 18 runs (spin-polarised): from 18 s (24 atoms, 6 k-points, cell with vacuum) to 6.9 min (24 atoms, 169 k-points, cell with vacuum) on 16 vCPUs (AMD EPYC), summing to 25 min.", "r²SCAN+rVV10 single point, 7 runs (8 atoms, spin-polarised): from 12 s (75 k-points) to 34 s (189 k-points) on 4 vCPUs (AMD EPYC), summing to 2.7 min.", "r²SCAN+rVV10 relaxation in a fixed cell, 8 runs (spin-polarised, cell with vacuum): from 44 s (24 atoms, 8 k-points, 6 steps) to 96 s (48 atoms, 8 k-points, 4 steps) on 16 vCPUs (AMD EPYC), summing to 9.4 min.", "r²SCAN+rVV10 single point with band energies, 4 runs (bands at 21 k-points, spin-polarised, cell with vacuum): from 2.1 min (40 atoms, 10 k-points) to 4.1 min (48 atoms, 21 k-points) on 16 vCPUs (AMD EPYC), summing to 11 min.", "r²SCAN+rVV10 single point with band energies (8 atoms, 75 k-points, bands at 1 k-point, spin-polarised): 11 s on 4 vCPUs (AMD EPYC).", "HSE06 single point with band energies (8 atoms, 75 k-points, bands at 1 k-point, spin-polarised): 32 s on 16 vCPUs (AMD EPYC).", "PBEsol+U single point (8 atoms, 16 k-points, spin-polarised): 7 s on 4 vCPUs (AMD EPYC).", "HSE06 single point, 5 runs (spin-polarised): from 28 s (8 atoms, 75 k-points) to 5.0 min (32 atoms, 8 k-points, cell with vacuum) on 16 vCPUs (AMD EPYC), summing to 13 min.", "Together these used 17 vCPU-hours.", "These runs were for 6 cuts of its faces together."]}}